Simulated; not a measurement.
{"material": "amorphous SiO₂/largely crystalline HfO₂ with an oxide layer of Tm, at 3.6×10¹⁴ cations/cm²", "family": "thinner and thicker dipole layers between amorphous silica and largely crystalline hafnia", "design": {"dopant": "Tm", "codopant": null, "share": 50, "cations": 4}, "added_cations_1e14_per_cm2": {"Tm": 3.63}, "method": "Learned potentials made this structure. NEP89 quenched the two films, and PET-MAD relaxed them, and then, with every mass set to 25 u, melted the middle of the stack at 5000 K, held it at 3200 K for 4.5 ps, cooled it to 1400 K in 9 ps and then to 100 K, and relaxed it. r²SCAN in our DFT code at 500 eV (PAW, Γ point, dipole correction) then relaxed it for up to 12 steps, towards 0.12 eV/Å. Atoms tagged 0 stayed where the potentials put them, and those tagged 2 moved as one body. The undoped stacks' and crystalline oxides' values were calculated beforehand in our DFT code, with the same PAW files. A threshold shift is the vacuum step of a blank, which is the same stack with a layer of HfO₂, less this stack's. The learned potential is poor for open 4f shells, so it melted Lu in place of Tm, and only the DFT relaxation tells the two apart. There Tm is trivalent, with its 4f electrons held in the core, so their levels are left out of the gap. The blank's layer has as many cations as this one. What HSE06 adds to the blank is taken from a blank with eight. No cell was tested for whether bonds still join the silica to the hafnia.", "check_against_measurements": "At this dose the method failed its check. With La, Al and Y, mean shifts from the blank were 0.165 V off, where predicting no shift gives 0.166, though the three came out in the measured order. From the stack with no layer, which wasn't the check's zero, they were 0.05 V off. The measured values were interpolated or scaled from other doses, and the other elements and quantities are unchecked at this one. No measured shift was compared for Tm.", "limits": "There is no silicon channel, gate metal or fixed charge, and the layer was put at the interface by hand. The potentials have no explicit long-range electrostatics. PET-MAD's energies favour large dipoles more than r²SCAN's do, so it probably exaggerates differences between layers. The slab's free faces can set its gap. The melt's height is fixed by an assumed volume for each oxide, which the added thickness mostly repeats.", "note": "This is one small glass. Its step scatters from glass to glass by 0.6 to 1.2 V, depending on the layer, so only the mean of many is a prediction. A state's shares are as our DFT code divides it among the atoms, and another division would give other shares.", "caution": "Some of these results are doubtful; see the notes after them.", "zero_of_the_shifts": "The blank only adds HfO₂ to HfO₂, which should shift nothing, yet its vacuum step lies 0.21 ± 0.05 V from that of the stack with no layer, for an unknown cause. So the zero of these shifts is unsure by about that much, and those from the blank were mostly more negative than the measured ones. This layer's mean shift is negative from the blank and positive from the stack with no layer, so the calculation doesn't show which way it moves a threshold.", "threshold_shift_of_all_cells_V": {"mean": -0.012, "standard_error": 0.068, "cells": 128, "mean_from_the_stack_with_no_layer": 0.201}, "r2SCAN": {"vacuum_step_hafnia_less_silica_eV": -1.518, "slab_gap_eV": 4.183, "highest_filled_state_shares": {"O": 0.95, "Si": 0.02, "Hf": 0.02, "Tm": 0.02}, "lowest_empty_state_shares": {"O": 0.39, "Si": 0.0, "Hf": 0.61, "Tm": 0.0}, "threshold_shift_V": 0.296, "largest_force_left_eV_per_angstrom": 0.117, "dopants": {"Tm": {"effective_coordination_number": 5.31, "oxygen_bond_angstrom": 2.222, "share_of_its_oxygens_on_Si": 0.41, "share_of_its_oxygens_on_Hf": 0.59}}, "Si_O_Si_bridges": 44, "oxygens_on_one_Si": 8, "O_O_bonds": 0}, "structure_from_the_learned_potentials": {"cell_angstrom": [10.5, 10.5, 28.0], "elements": "O O Si O Si O Si O O O O Si O Si O O Si O O O O O O Si O O O O Si O O O Si Si Si O O Si O O Si O Si O O Si Si O O Si O Si Si O Si Si O O O O O O O O O O O Si O O Si Si Hf O O Hf O Hf Hf O O O O O O Hf O Hf O O O O O Hf Hf O Hf Hf O O Hf Hf O O Hf Hf Hf O O Hf O Hf O O O O O O Hf Hf O O O Hf O Hf O O O O O O O O O O O O Hf O O O Hf Hf O Tm O Tm O O O Tm O Tm", "tags": "1110001100010010101011111100111101111010010011000101000010111001101101012222221122122222112122221221112112112121112222121212112111211111211211211111111111", "positions_angstrom": [[7.191, 2.88, 10.53], [3.269, 5.626, 10.08], [0.79, 6.868, 11.271], [10.055, 2.446, 9.038], [4.059, 4.326, 6.088], [10.076, 6.903, 7.88], [3.304, 5.993, 11.66], [7.088, 0.745, 12.148], [9.13, 8.247, 6.001], [6.52, 6.773, 7.843], [8.006, 0.011, 5.933], [6.095, 6.708, 11.174], [5.602, 4.932, 6.022], [1.937, 6.441, 5.78], [1.106, 7.496, 9.819], [5.473, 0.71, 6.671], [8.711, 2.529, 14.4], [7.048, 4.171, 8.075], [7.915, 3.047, 13.052], [9.766, 10.467, 7.786], [9.355, 0.544, 10.33], [5.649, 7.794, 10.036], [4.245, 0.013, 12.715], [2.747, 1.614, 9.484], [4.952, 3.719, 9.561], [9.984, 7.629, 11.891], [3.003, 5.303, 5.242], [2.064, 6.485, 7.405], [7.577, 10.408, 13.433], [10.311, 2.703, 14.371], [2.406, 3.216, 9.544], [8.065, 3.4, 15.603], [3.913, 1.186, 6.515], [8.493, 8.173, 11.555], [6.524, 4.027, 9.614], [7.25, 7.278, 12.164], [0.524, 5.326, 11.449], [9.46, 9.825, 6.296], [6.722, 5.426, 10.424], [7.665, 1.368, 8.128], [1.809, 9.397, 6.038], [8.145, 8.163, 9.94], [6.841, 5.403, 7.02], [6.835, 9.361, 8.047], [8.572, 9.292, 12.788], [0.097, 1.671, 10.44], [6.793, 7.977, 8.902], [0.389, 10.054, 5.512], [3.007, 0.001, 5.805], [4.651, 9.756, 14.062], [3.948, 2.685, 5.796], [3.51, 4.314, 9.155], [1.074, 7.456, 8.241], [0.328, 6.162, 5.475], [9.141, 1.09, 8.802], [9.542, 6.713, 6.353], [4.242, 8.214, 14.302], [3.537, 4.511, 7.569], [5.298, 2.529, 12.433], [8.025, 6.199, 14.863], [0.189, 2.453, 11.763], [3.166, 1.264, 7.96], [1.465, 8.93, 7.6], [1.432, 0.845, 9.984], [4.807, 6.454, 12.075], [2.218, 7.992, 5.276], [8.324, 8.878, 15.749], [6.869, 2.349, 12.035], [8.254, 5.712, 6.24], [3.872, 1.347, 10.608], [6.946, 0.243, 7.177], [3.985, 1.554, 12.221], [9.83, 8.826, 22.32], [2.826, 2.329, 20.752], [8.075, 4.733, 22.747], [8.078, 0.919, 21.232], [9.824, 2.331, 20.749], [4.577, 0.919, 21.235], [9.466, 7.47, 14.933], [2.775, 1.585, 16.963], [2.826, 7.576, 20.735], [1.078, 9.971, 22.752], [7.888, 8.867, 18.619], [8.081, 9.975, 22.753], [9.828, 5.049, 20.933], [6.328, 8.828, 22.324], [6.326, 10.303, 20.943], [1.079, 6.164, 21.215], [8.256, 0.913, 14.526], [7.805, 3.574, 18.339], [4.574, 9.974, 22.758], [8.136, 1.128, 19.134], [9.833, 7.577, 20.733], [2.828, 3.582, 22.333], [6.327, 3.585, 22.328], [8.075, 2.289, 22.704], [3.006, 2.578, 18.639], [9.826, 3.583, 22.331], [9.829, 10.303, 20.937], [5.556, 8.559, 17.108], [4.48, 10.296, 17.223], [8.243, 4.914, 16.825], [4.579, 2.287, 22.709], [4.882, 3.493, 18.064], [6.432, 7.441, 18.63], [1.078, 0.918, 21.231], [9.675, 2.491, 18.608], [0.81, 6.343, 18.929], [1.077, 7.528, 22.691], [9.778, 7.527, 18.684], [1.078, 4.727, 22.749], [1.101, 5.432, 16.801], [0.781, 6.701, 14.842], [2.822, 9.492, 17.8], [6.328, 5.05, 20.927], [8.08, 7.534, 22.686], [6.323, 2.33, 20.748], [2.829, 5.047, 20.935], [4.269, 5.393, 17.344], [8.078, 6.168, 21.213], [2.245, 7.22, 12.027], [4.579, 4.731, 22.749], [8.139, 6.309, 19.081], [2.827, 8.825, 22.323], [1.093, 1.529, 19.002], [8.301, 10.246, 17.232], [1.073, 2.284, 22.706], [4.715, 6.378, 19.041], [6.316, 9.584, 14.086], [6.511, 6.037, 17.12], [6.33, 7.58, 20.734], [2.748, 6.567, 16.702], [2.488, 4.339, 17.954], [10.257, 9.212, 17.756], [2.731, 2.154, 13.055], [10.125, 4.083, 17.469], [4.581, 7.534, 22.686], [4.758, 5.713, 15.38], [6.363, 2.205, 18.617], [2.827, 10.302, 20.939], [9.742, 1.193, 17.118], [4.554, 1.076, 19.036], [4.578, 6.166, 21.214], [1.21, 0.009, 17.323], [1.149, 0.054, 15.421], [1.854, 1.964, 14.992], [9.658, 6.545, 16.802], [2.933, 6.457, 14.504], [4.22, 0.187, 15.299], [2.969, 4.938, 12.808], [1.774, 4.267, 15.259], [1.054, 3.918, 12.897], [6.47, 0.764, 17.189], [6.135, 7.325, 15.264]]}, "structure_after_r2SCAN": {"cell_angstrom": [10.5, 10.5, 28.0], "elements": "O O Si O Si O Si O O O O Si O Si O O Si O O O O O O Si O O O O Si O O O Si Si Si O O Si O O Si O Si O O Si Si O O Si O Si Si O Si Si O O O O O O O O O O O Si O O Si Si Hf O O Hf O Hf Hf O O O O O O Hf O Hf O O O O O Hf Hf O Hf Hf O O Hf Hf O O Hf Hf Hf O O Hf O Hf O O O O O O Hf Hf O O O Hf O Hf O O O O O O O O O O O O Hf O O O Hf Hf O Tm O Tm O O O Tm O Tm", "tags": "1110001100010010101011111100111101111010010011000101000010111001101101012222221122122222112122221221112112112121112222121212112111211111211211211111111111", "positions_angstrom": [[7.199, 2.843, 10.518], [3.327, 5.603, 10.052], [0.82, 6.806, 11.245], [10.055, 2.446, 9.038], [4.059, 4.326, 6.088], [10.076, 6.903, 7.88], [3.33, 5.94, 11.632], [7.1, 0.686, 12.093], [9.13, 8.247, 6.001], [6.52, 6.773, 7.843], [8.006, 0.011, 5.933], [6.097, 6.678, 11.165], [5.602, 4.932, 6.022], [1.937, 6.441, 5.78], [1.128, 7.494, 9.82], [5.473, 0.71, 6.671], [8.723, 2.423, 14.375], [7.048, 4.171, 8.075], [7.916, 2.973, 13.048], [9.766, 10.467, 7.786], [9.359, 0.536, 10.32], [5.662, 7.79, 10.048], [4.262, -0.075, 12.688], [2.759, 1.586, 9.487], [4.957, 3.633, 9.526], [9.99, 7.507, 11.88], [3.003, 5.303, 5.242], [2.064, 6.485, 7.405], [7.608, 10.333, 13.356], [10.319, 2.611, 14.351], [2.421, 3.188, 9.562], [8.074, 3.251, 15.61], [3.913, 1.186, 6.515], [8.521, 8.096, 11.527], [6.52, 3.985, 9.602], [7.276, 7.215, 12.15], [0.59, 5.254, 11.375], [9.46, 9.825, 6.296], [6.679, 5.382, 10.418], [7.665, 1.368, 8.128], [1.809, 9.397, 6.038], [8.161, 8.12, 9.921], [6.841, 5.403, 7.02], [6.835, 9.361, 8.047], [8.619, 9.243, 12.711], [0.106, 1.654, 10.427], [6.793, 7.977, 8.902], [0.389, 10.054, 5.512], [3.007, 0.001, 5.805], [4.703, 9.66, 14.021], [3.948, 2.685, 5.796], [3.531, 4.272, 9.147], [1.074, 7.456, 8.241], [0.328, 6.162, 5.475], [9.141, 1.09, 8.802], [9.542, 6.713, 6.353], [4.305, 8.123, 14.292], [3.537, 4.511, 7.569], [5.309, 2.449, 12.43], [8.104, 6.041, 14.822], [0.184, 2.43, 11.754], [3.166, 1.264, 7.96], [1.465, 8.93, 7.6], [1.438, 0.827, 9.977], [4.814, 6.434, 12.08], [2.218, 7.992, 5.276], [8.365, 8.706, 15.712], [6.876, 2.292, 12.012], [8.254, 5.712, 6.24], [3.895, 1.275, 10.583], [6.946, 0.243, 7.177], [4.004, 1.47, 12.194], [9.895, 8.68, 22.274], [2.892, 2.182, 20.705], [8.14, 4.586, 22.7], [8.144, 0.772, 21.185], [9.89, 2.185, 20.702], [4.642, 0.772, 21.188], [9.53, 7.308, 14.901], [2.81, 1.452, 16.933], [2.892, 7.43, 20.689], [1.143, 9.824, 22.706], [7.967, 8.704, 18.585], [8.146, 9.829, 22.706], [9.894, 4.903, 20.886], [6.394, 8.681, 22.278], [6.392, 10.157, 20.896], [1.145, 6.018, 21.168], [8.288, 0.805, 14.472], [7.875, 3.424, 18.314], [4.64, 9.828, 22.711], [8.202, 0.974, 19.091], [9.898, 7.431, 20.686], [2.894, 3.436, 22.287], [6.393, 3.439, 22.282], [8.141, 2.143, 22.658], [3.077, 2.437, 18.597], [9.892, 3.437, 22.284], [9.895, 10.157, 20.89], [5.623, 8.432, 17.074], [4.55, 10.16, 17.178], [8.312, 4.772, 16.813], [4.645, 2.141, 22.662], [4.946, 3.335, 18.0], [6.495, 7.29, 18.583], [1.143, 0.771, 21.184], [9.739, 2.331, 18.561], [0.869, 6.191, 18.901], [1.143, 7.382, 22.644], [9.839, 7.374, 18.646], [1.144, 4.58, 22.702], [1.178, 5.275, 16.777], [0.825, 6.508, 14.782], [2.9, 9.36, 17.763], [6.393, 4.904, 20.88], [8.146, 7.388, 22.64], [6.388, 2.183, 20.702], [2.895, 4.901, 20.888], [4.347, 5.239, 17.29], [8.144, 6.021, 21.166], [2.263, 7.152, 12.018], [4.645, 4.585, 22.702], [8.199, 6.15, 19.035], [2.893, 8.679, 22.276], [1.157, 1.372, 18.97], [8.366, 10.084, 17.2], [1.139, 2.138, 22.659], [4.796, 6.201, 18.996], [6.364, 9.489, 14.017], [6.588, 5.918, 17.065], [6.395, 7.434, 20.688], [2.814, 6.417, 16.67], [2.564, 4.196, 17.927], [10.322, 9.062, 17.722], [2.734, 2.066, 12.998], [10.193, 3.929, 17.43], [4.647, 7.387, 22.64], [4.825, 5.592, 15.338], [6.433, 2.057, 18.565], [2.893, 10.155, 20.893], [9.8, 1.044, 17.077], [4.622, 0.932, 18.991], [4.644, 6.02, 21.167], [1.278, -0.137, 17.305], [1.202, -0.094, 15.409], [1.887, 1.83, 14.955], [9.729, 6.399, 16.767], [3.002, 6.343, 14.477], [4.287, 0.096, 15.264], [3.013, 4.854, 12.752], [1.873, 4.116, 15.24], [1.072, 3.873, 12.89], [6.546, 0.615, 17.149], [6.219, 7.215, 15.209]]}, "notes_on_the_results": {"known_limit": "Where our DFT code holds a lanthanide's 4f shell in the core, it uses pslibrary's PAW files with an added f projector. That projector was set by agreement with VASP, so a repeat in VASP isn't wholly independent. "}, "run_times": ["melt and quench of 2 cells with the learned potential PET-MAD, 64 runs (154 atoms): 1,906 to 5,126 s each on 4 vCPUs (AMD EPYC, Intel Xeon).", "r²SCAN relaxation in our DFT code, 128 runs (154 atoms): 114 to 823 s each on 16 vCPUs (AMD EPYC, Intel Xeon).", "HSE06 single point in our DFT code, 4 runs (154 atoms): 477 to 564 s each on 16 vCPUs (AMD EPYC)."]}